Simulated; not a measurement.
{"formula": "Cu2Al2TeS3", "space_group": "C2", "property": "Seebeck coefficient against doping and temperature", "of": {"carriers": "holes"}, "method": {"name": "Boltzmann equation at a constant relaxation time, on r²SCAN's bands with spin–orbit coupling", "program": "The DFT code and BoltzTraP2 26.3.1", "known_error": "In our only tests with gaps over 1 eV in r²SCAN, on three oxides and TiCoSb, whose gaps reach 2.2 eV, it fell short of all 14 measured coefficients, typically by a third."}, "notes": ["BoltzTraP2 interpolated the bands from 252 k-points that symmetry leaves distinct, and misses further points near the edges by about 1 meV.", "Each mass is that of one parabolic band with as many holes and the same conductivity or Seebeck coefficient.", "The values without an axis are for grains of all orientations side by side. In so low a symmetry the axes are the conductivity's principal ones, which are found anew at each doping and temperature.", "While one sign of carrier conducts, the coefficient depends on how the relaxation time changes with energy, and not on its length. The second set of values has scattering in proportion to the density of states, which in doped crystals missed measurements by more, nearly always falling short, and sometimes had the wrong sign.", "Doping only moves the Fermi level in the static crystal's bands, which is crude at 10²¹ per cm³. Phonon drag and polarons are left out, and whether the crystal can be so doped or so heated isn't calculated.", "The remaining notes are on the crystal's structure and ground state.", "r²SCAN puts Cu's and Ag's filled d levels too high, so such a compound's gap is typically 0.6 to 1.1 eV too narrow, and can close."], "caution": "Some of these results are doubtful; see the notes after them.", "values": {"net_doping_per_cm3": [1e+18, 1e+19, 1e+20, 1e+21], "seebeck_coefficient_microvolt_per_K": {"300 K": [519, 326, 173, 105], "600 K": [701, 504, 317, 165], "900 K": [782, 584, 388, 206]}, "seebeck_coefficient_with_scattering_by_density_of_states_microvolt_per_K": {"300 K": [421, 228, 66, -13], "600 K": [559, 362, 173, 33], "900 K": [647, 452, 257, 89]}, "seebeck_coefficient_by_axis_microvolt_per_K": {"best conducting": {"300 K": [504, 310, 151, 82], "600 K": [668, 471, 284, 140], "900 K": [755, 557, 362, 186]}, "second": {"300 K": [542, 350, 197, 117], "600 K": [726, 528, 338, 175], "900 K": [797, 599, 403, 216]}, "third": {"300 K": [557, 366, 222, 137], "600 K": [759, 561, 370, 197], "900 K": [814, 616, 419, 226]}}, "conductivity_over_relaxation_time_1e18_per_ohm_m_s": {"300 K": [0.031, 0.3, 2.6, 17], "600 K": [0.018, 0.18, 1.7, 13], "900 K": [0.013, 0.12, 1.2, 11]}, "conductivity_over_relaxation_time_by_axis_1e18_per_ohm_m_s": {"best conducting": {"300 K": [0.059, 0.58, 4.7, 23], "600 K": [0.029, 0.28, 2.6, 17], "900 K": [0.017, 0.17, 1.6, 13]}, "second": {"300 K": [0.023, 0.23, 2.2, 18], "600 K": [0.017, 0.17, 1.7, 14], "900 K": [0.013, 0.13, 1.3, 11]}, "third": {"300 K": [0.0098, 0.097, 0.95, 10], "600 K": [0.0092, 0.092, 0.92, 8.8], "900 K": [0.0078, 0.078, 0.77, 7.3]}}, "undoped_seebeck_coefficient_microvolt_per_K": {"900 K": -677}, "undoped_seebeck_coefficient_with_scattering_by_density_of_states_microvolt_per_K": {"900 K": -884}, "undoped_seebeck_coefficient_by_axis_microvolt_per_K": {"best conducting": {"900 K": -622}, "second": {"900 K": -673}, "third": {"900 K": -753}}, "undoped_conductivity_over_relaxation_time_1e18_per_ohm_m_s": {"900 K": 0.00034}, "undoped_conductivity_over_relaxation_time_by_axis_1e18_per_ohm_m_s": {"best conducting": {"900 K": 0.00037}, "second": {"900 K": 0.00034}, "third": {"900 K": 0.00029}}, "undoped_carriers_of_each_sign_per_cm3": {"900 K": 3600000000000000.0}, "fermi_level_below_the_valence_band_top_eV": {"300 K": [-0.09, -0.02, 0.05, 0.16], "600 K": [-0.27, -0.15, -0.02, 0.12], "900 K": [-0.49, -0.31, -0.13, 0.06]}, "conductivity_mass_in_electron_masses": {"300 K": [0.91, 0.93, 1.1, 1.6], "600 K": [1.5, 1.5, 1.6, 2.1], "900 K": [2.3, 2.3, 2.3, 2.7]}, "seebeck_mass_in_electron_masses": {"300 K": [1.2, 1.3, 1.6, 3.8], "600 K": [2.5, 2.5, 2.7, 3.5], "900 K": [3.1, 3.1, 3.2, 3.4]}, "highest_power_factor_over_relaxation_time_1e10_W_per_m_K2_s": {"300 K": 19, "600 K": 37, "900 K": 45}, "doping_at_that_power_factor_per_cm3": {"300 K": 1e+21, "600 K": 1e+21, "900 K": 1e+21}, "seebeck_coefficient_at_that_power_factor_microvolt_per_K": {"300 K": 105, "600 K": 165, "900 K": 206}, "gap_of_these_bands_eV": 1.61}, "structure": {"cell": {"a": 12.073, "b": 5.477, "c": 5.485, "beta": 116.09}, "sites": [["Cu", "4c", 0.1373, 0, 0.8612], ["Al", "4c", 0.1321, 0.5441, 0.4006], ["Te", "2a", 0, 0.2658, 0], ["S", "2b", 0, 0.7727, 0.5], ["S", "4c", 0.25, 0.2785, 0.7402]], "relaxed_in": "r²SCAN", "starting_structure": "a calculated one from the Open Quantum Materials Database"}, "ground_state": {"method": "r²SCAN", "program": "dft", "energy_above_hull_meV_per_atom": 46, "magnetic_order": "none"}, "notes_on_the_results": {"notes": ["The bands have a gap of 1.61 eV, against a gap of 1.62 eV without spin–orbit coupling.", "Within 0.3 eV of their top, the valence bands have maxima at Γ (one valley), at Γ (one valley, 0.12 eV lower), at the zone-boundary point k = (0.5, 0.5, −0.5) (2 valleys, 0.12 eV lower) and at Γ (one valley, 0.29 eV lower). Here k is in the reciprocal axes of the conventional cell. Valleys with a barrier of under 15 meV between them count as one.", "The undoped values hang on the gap, and the coefficient above all on the assumption that electrons and holes have the same relaxation time. At 900 K they hold only for a perfect crystal, since a real one's defects can outnumber so few carriers. At 900 K the coefficient can be tens of μV/K off, since the sums count no state over 18 kT from the Fermi level. At 300 and 600 K the gap is too wide for the sums to give them.", "The highest power factor is sought among the dopings of 10¹⁷ to 10²¹ per cm³ that give the coefficient the carriers' own sign, and leave the Fermi level within 0.5 eV of the gap. At 300, 600 and 900 K it is still rising at one of those limits."]}, "run_times": {"this_property": ["r²SCAN+SOC single point with band energies, 3 runs (8 atoms, 60 k-points): from 16 s (bands at 64 k-points) to 28 s (bands at 144 k-points) on 16 vCPUs (AMD EPYC), summing to 63 s.", "BoltzTraP2, band interpolation and Boltzmann transport (8 atoms, 16 bands, 252 irreducible k-points): 9 s on 4 vCPUs (AMD EPYC).", "BoltzTraP2, band interpolation and search for valleys (8 atoms, 16 bands, 252 irreducible k-points): 5 s on 4 vCPUs (AMD EPYC).", "Together these used 18 vCPU-minutes."]}}